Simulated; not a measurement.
{"series": "Displacing an atom A, bonded to 4 A, in crystals A of the diamond structure, with the kick's direction fixed (about 3° off [1 1 0], 37° from pointing at a bonded neighbour)", "what_changes": "the crystal", "about": "These values are gathered from the members' own records, and the series may have further members that aren't given here. A pair of members is compared in the methods that have both. The methods disagree on it if two put it in opposite orders, each by more than any stated margin, and it's otherwise too close to tell if one is within that margin. Signs are counted likewise. A percentage is null where the mean size is within the margin. Agreement between methods doesn't show that they're right.", "quantities": [{"quantity": "the threshold displacement energy for any lasting damage, in eV", "methods_and_checks": [{"for": ["C in C", "Ge in Ge"], "about": "Molecular dynamics in r²SCAN, in VASP, from rest, in cells of about 140 to 200 atoms. The damage may be among any of the crystal's elements, and not only the struck one. In tetrahedral semiconductors this method passed its check against measurements. It sets r²SCAN's least threshold for a vacancy and an interstitial, over 10 to 16 directions, against one study's least threshold for each atom, as measured by irradiation with electrons: Si in Si, 10.4 against 12.9 eV (−19%, Loferski and Rappaport, Phys. Rev. 111, 432 (1958)); Ge in Ge, 9.52 against 14.5 eV (−34%, Loferski and Rappaport, Phys. Rev. 111, 432 (1958)); C in diamond, 31.1 against 35 eV (−11%, Phys. Rev. B 14, 3690 (1976)); C in SiC (3C), 18 against 21 eV (−14%, Limoge, C. R. Physique 9, 370 (2008)); As in GaAs, 10.4 against 10 eV (+4%, Barry et al., IEEE Trans. Nucl. Sci. 37, 1726 (1990)); P in InP, 10.4 against 8 eV (+30%, Massarani and Bourgoin, Phys. Rev. B 34, 2470 (1986)); Ga in GaN, 23.7 against 19 eV (+25%, IEEE Trans. Nucl. Sci. (2002)). The median error is 19%, against a pass mark of 25%. Of the 13 pairs whose measured values differ by a factor of 1.5 or more, 11 are in the right order, against a mark of 80%, and the error in their log ratios is 32% of those ratios' size, against a mark of 50%. Our rule for an empty site was changed after InP's first results had been seen. That is 7 of the 14 atoms that were planned, and the rest were left out for their cost and their little use in chips. Indium in InP wasn't among them, as its two measurements disagree (3 to 4 eV, and 6.7), but our 10.4 eV is at least 55% over both, and with 6.7 the pairs' order would just miss its mark. Our damage may be among any element and has to last only a picosecond or less, whereas a measurement is put down to one element, and sees only defects that last far longer."}, {"for": ["Si in Si"], "about": "Molecular dynamics in r²SCAN, in VASP, from rest, in cells of about 140 to 200 atoms. The damage may be among any of the crystal's elements, and not only the struck one. In this crystal it's read from the last, warm frame, with no relaxation, so the thresholds may be too low. In tetrahedral semiconductors this method passed its check against measurements. It sets r²SCAN's least threshold for a vacancy and an interstitial, over 10 to 16 directions, against one study's least threshold for each atom, as measured by irradiation with electrons: Si in Si, 10.4 against 12.9 eV (−19%, Loferski and Rappaport, Phys. Rev. 111, 432 (1958)); Ge in Ge, 9.52 against 14.5 eV (−34%, Loferski and Rappaport, Phys. Rev. 111, 432 (1958)); C in diamond, 31.1 against 35 eV (−11%, Phys. Rev. B 14, 3690 (1976)); C in SiC (3C), 18 against 21 eV (−14%, Limoge, C. R. Physique 9, 370 (2008)); As in GaAs, 10.4 against 10 eV (+4%, Barry et al., IEEE Trans. Nucl. Sci. 37, 1726 (1990)); P in InP, 10.4 against 8 eV (+30%, Massarani and Bourgoin, Phys. Rev. B 34, 2470 (1986)); Ga in GaN, 23.7 against 19 eV (+25%, IEEE Trans. Nucl. Sci. (2002)). The median error is 19%, against a pass mark of 25%. Of the 13 pairs whose measured values differ by a factor of 1.5 or more, 11 are in the right order, against a mark of 80%, and the error in their log ratios is 32% of those ratios' size, against a mark of 50%. Our rule for an empty site was changed after InP's first results had been seen. That is 7 of the 14 atoms that were planned, and the rest were left out for their cost and their little use in chips. Indium in InP wasn't among them, as its two measurements disagree (3 to 4 eV, and 6.7), but our 10.4 eV is at least 55% over both, and with 6.7 the pairs' order would just miss its mark. Our damage may be among any element and has to last only a picosecond or less, whereas a measurement is put down to one element, and sees only defects that last far longer."}], "members": [{"member": "C in C", "r²SCAN": 59.0}, {"member": "Ge in Ge", "r²SCAN": 31.1}, {"member": "Si in Si", "r²SCAN": 13.7}]}, {"quantity": "the threshold displacement energy for a vacancy and an interstitial, in eV", "methods_and_checks": [{"for": ["C in C", "Ge in Ge"], "about": "Molecular dynamics in r²SCAN, in VASP, from rest, in cells of about 140 to 200 atoms. The damage may be among any of the crystal's elements, and not only the struck one. In tetrahedral semiconductors this method passed its check against measurements. It sets r²SCAN's least threshold for a vacancy and an interstitial, over 10 to 16 directions, against one study's least threshold for each atom, as measured by irradiation with electrons: Si in Si, 10.4 against 12.9 eV (−19%, Loferski and Rappaport, Phys. Rev. 111, 432 (1958)); Ge in Ge, 9.52 against 14.5 eV (−34%, Loferski and Rappaport, Phys. Rev. 111, 432 (1958)); C in diamond, 31.1 against 35 eV (−11%, Phys. Rev. B 14, 3690 (1976)); C in SiC (3C), 18 against 21 eV (−14%, Limoge, C. R. Physique 9, 370 (2008)); As in GaAs, 10.4 against 10 eV (+4%, Barry et al., IEEE Trans. Nucl. Sci. 37, 1726 (1990)); P in InP, 10.4 against 8 eV (+30%, Massarani and Bourgoin, Phys. Rev. B 34, 2470 (1986)); Ga in GaN, 23.7 against 19 eV (+25%, IEEE Trans. Nucl. Sci. (2002)). The median error is 19%, against a pass mark of 25%. Of the 13 pairs whose measured values differ by a factor of 1.5 or more, 11 are in the right order, against a mark of 80%, and the error in their log ratios is 32% of those ratios' size, against a mark of 50%. Our rule for an empty site was changed after InP's first results had been seen. That is 7 of the 14 atoms that were planned, and the rest were left out for their cost and their little use in chips. Indium in InP wasn't among them, as its two measurements disagree (3 to 4 eV, and 6.7), but our 10.4 eV is at least 55% over both, and with 6.7 the pairs' order would just miss its mark. Our damage may be among any element and has to last only a picosecond or less, whereas a measurement is put down to one element, and sees only defects that last far longer."}, {"for": ["Si in Si"], "about": "Molecular dynamics in r²SCAN, in VASP, from rest, in cells of about 140 to 200 atoms. The damage may be among any of the crystal's elements, and not only the struck one. In this crystal it's read from the last, warm frame, with no relaxation, so the thresholds may be too low. In tetrahedral semiconductors this method passed its check against measurements. It sets r²SCAN's least threshold for a vacancy and an interstitial, over 10 to 16 directions, against one study's least threshold for each atom, as measured by irradiation with electrons: Si in Si, 10.4 against 12.9 eV (−19%, Loferski and Rappaport, Phys. Rev. 111, 432 (1958)); Ge in Ge, 9.52 against 14.5 eV (−34%, Loferski and Rappaport, Phys. Rev. 111, 432 (1958)); C in diamond, 31.1 against 35 eV (−11%, Phys. Rev. B 14, 3690 (1976)); C in SiC (3C), 18 against 21 eV (−14%, Limoge, C. R. Physique 9, 370 (2008)); As in GaAs, 10.4 against 10 eV (+4%, Barry et al., IEEE Trans. Nucl. Sci. 37, 1726 (1990)); P in InP, 10.4 against 8 eV (+30%, Massarani and Bourgoin, Phys. Rev. B 34, 2470 (1986)); Ga in GaN, 23.7 against 19 eV (+25%, IEEE Trans. Nucl. Sci. (2002)). The median error is 19%, against a pass mark of 25%. Of the 13 pairs whose measured values differ by a factor of 1.5 or more, 11 are in the right order, against a mark of 80%, and the error in their log ratios is 32% of those ratios' size, against a mark of 50%. Our rule for an empty site was changed after InP's first results had been seen. That is 7 of the 14 atoms that were planned, and the rest were left out for their cost and their little use in chips. Indium in InP wasn't among them, as its two measurements disagree (3 to 4 eV, and 6.7), but our 10.4 eV is at least 55% over both, and with 6.7 the pairs' order would just miss its mark. Our damage may be among any element and has to last only a picosecond or less, whereas a measurement is put down to one element, and sees only defects that last far longer."}], "members": [{"member": "C in C", "r²SCAN": 59.0}, {"member": "Ge in Ge", "r²SCAN": 31.1}, {"member": "Si in Si", "r²SCAN": 13.7}]}, {"quantity": "the energy stored in the relaxed damage that the weakest damaging kick leaves, in eV", "methods_and_checks": ["Single points in VASP, without spin, on the damage that r²SCAN's molecular dynamics left, relaxed in r²SCAN. The members' damage may be of different kinds. These energies haven't been checked against measurements."], "members": [{"member": "C in C", "r²SCAN": 25.61, "PBEsol": 24.4, "RPBE": 24.89, "HSE06": 26.58}, {"member": "Ge in Ge", "r²SCAN": 6.16, "PBEsol": 4.6, "RPBE": 4.61, "HSE06": 6.36}], "agreement": {"margin": 0.2, "all methods": {"on_each_member's_sign": {"agree": 2, "disagree": 0}, "on_each_pair's_order": {"agree": 1, "disagree": 0}}, "PBEsol against r²SCAN": {"on_each_member's_sign": {"agree": 2, "disagree": 0}, "on_each_pair's_order": {"agree": 1, "disagree": 0}, "mean_difference": -1.39, "mean_absolute_difference_as_percent_of_the_mean_size": 8.7, "mean_absolute_difference_in_changes_between_members_as_percent_of_their_mean_size": 1.8}, "RPBE against r²SCAN": {"on_each_member's_sign": {"agree": 2, "disagree": 0}, "on_each_pair's_order": {"agree": 1, "disagree": 0}, "mean_difference": -1.13, "mean_absolute_difference_as_percent_of_the_mean_size": 7.1, "mean_absolute_difference_in_changes_between_members_as_percent_of_their_mean_size": 4.3}, "HSE06 against r²SCAN": {"on_each_member's_sign": {"agree": 2, "disagree": 0}, "on_each_pair's_order": {"agree": 1, "disagree": 0}, "mean_difference": 0.585, "mean_absolute_difference_as_percent_of_the_mean_size": 3.7, "mean_absolute_difference_in_changes_between_members_as_percent_of_their_mean_size": 4.0}}}]}